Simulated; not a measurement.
{"formula": "Sr2BiS4", "space_group": "Pbam", "property": "electric field gradients and quadrupole couplings", "method": {"name": "r²SCAN+rVV10", "program": "dft", "known_error": "In our tests on 74 crystals, 83 quadrupole couplings of various elements lay typically 10% from the measured ones, and within 25% four times in five, though small ones can be far off."}, "notes": ["The gradients are for atoms at rest. Vzz is the tensor's principal value of largest size. A coupling is the size of eQVzz/h, for the isotope's tabulated quadrupole moment Q (Stone, IAEA, INDC(NDS)-0833, 2021, and for Bi arXiv:2503.19488). A site's number counts its element's sites in the structure's order. The gradients are calculated with harder PAW data than usual, which can change the gradients at elements other than Bi by about a tenth.", "Spin–orbit coupling is left out, which can move the gradients at and beside Bi. In our tests it moved some heavy elements' by next to nothing, and Bi's in Bi₂Se₃ by over half."], "caution": "Some of these results are doubtful; see the notes after them.", "structure": {"cell": {"a": 7.471, "b": 11.699, "c": 4.213}, "sites": [["Sr", "4g", 0.0932, 0.3167, 0], ["Bi", "2b", 0, 0, 0.5], ["S", "4g", 0.2318, 0.055, 0], ["S", "4h", 0.1319, 0.7882, 0.5]], "relaxed_in": "r²SCAN+rVV10", "starting_structure": "a calculated one from the Alexandria database"}, "values": {"sites": {"Sr": {"Vzz_1e21_V_per_m2": -3.6, "asymmetry": 0.98, "isotope": "87Sr", "quadrupole_coupling_size_MHz": 26.5, "highest_NQR_line_MHz": 4.06}, "Bi": {"Vzz_1e21_V_per_m2": -23.9, "asymmetry": 0.09, "Vzz_axis": "towards a neighbouring S", "isotope": "209Bi", "quadrupole_coupling_size_MHz": 244, "highest_NQR_line_MHz": 40.7}, "S1": {"Vzz_1e21_V_per_m2": 8.98, "asymmetry": 0.99, "isotope": "33S", "quadrupole_coupling_size_MHz": 15.1, "highest_NQR_line_MHz": 8.69}, "S2": {"Vzz_1e21_V_per_m2": 12.3, "asymmetry": 0.05, "isotope": "33S", "quadrupole_coupling_size_MHz": 20.7, "highest_NQR_line_MHz": 10.4}}}, "ground_state": {"method": "r²SCAN+rVV10", "program": "dft", "energy_above_hull_meV_per_atom": 104, "magnetic_order": "none"}, "notes_on_the_results": {"notes": ["Among the atoms of Bi, Vzz lies along 2 different directions.", "By Löwdin's projections, Bi's p orbital along the axis of Vzz holds 0.74 electrons, and the two across it 0.71 each on average. These counts move charge from anions to cations, so they compare only between sites with like neighbours, and to about 0.03 electron. In our tests an imbalance of under 0.2 electron followed the gradient poorly.", "At Sr, S1 and S2, a coarser mesh of k-points may change the gradient by up to a quarter, or by 0.04 × 10²¹ V/m² where it is small.", "Where the asymmetry is near 1, Vzz's sign and axis say little."]}, "run_times": {"this_property": ["r²SCAN+rVV10 single point with electric field gradients, 2 runs (14 atoms, 800 eV cutoff): 25 s (528 k-points) and 61 s (240 k-points) on 16 vCPUs.", "r²SCAN+rVV10 single point (14 atoms, 240 k-points): 14 s on 16 vCPUs (AMD EPYC).", "Together these used 27 vCPU-minutes."]}}